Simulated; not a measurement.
{"material": "A free film of monoclinic (P2₁/c) HfO2 with (001) faces, 8 layers of cations thick, with its lattice free, bare", "series": ["A free film of monoclinic (P2₁/c) HfO2 with (001) faces, 8 layers of cations thick, bare. What changes is the strain.", "A free film of monoclinic (P2₁/c) HfO2 with (001) faces, with its lattice free, bare. What changes is the thickness.", "A free film of a compound in the phase monoclinic (P2₁/c) with (001) faces, 8 layers of cations thick, with its lattice free, bare. What changes is the compound.", "A free film of HfO2 with faces that come from the fluorite cube's {100}, 8 layers of cations thick, with its lattice free, bare. What changes is the phase and its face."], "method": "Plane-wave PAW DFT in VASP 6.6.1, with static nuclei and a 600 eV cutoff, on a neutral periodic film of Hf16O32 with 14 Å of vacuum and a dipole correction. It was cut from the crystal's r²SCAN+rVV10 structure (indexed on a cell of 5.087, 5.183 and 5.249 Å at 90.0°, 99.3° and 90.0°), with a face of 5.087 × 5.183 Å at 90.0°. Energies are on a 2×2 k-mesh that is shifted off Γ. Levels are on a 2×2 one with Γ, which can miss a band's edge, and so are HSE06's energies, as differences from r²SCAN+rVV10's. One-shot HSE06 is HSE06's energy and levels on r²SCAN+rVV10's orbitals, without self-consistency. There is no vibrational energy, substrate or electrode. It began as the film that was found at that lattice with the help of the learned potential PET-MAD, whose search is in its own record, and r²SCAN+rVV10 then relaxed its atoms and its face's cell, with steps from PET-MAD. Areas are those before that, and its bonds are compared with the crystal's with that strain undone. Every atom was free, with no symmetry. The other functionals' values are single points on that structure and on its crystal's. By our own marks, a film keeps its phase if at most a twentieth of its middle layers' bonds break, as few are new, and as vectors they lie within 0.42 Å of the crystal's on average. A bond that moves by over 1.2 Å counts as broken.", "known_errors": ["r²SCAN+rVV10's bare surface energies, as means over Wulff shapes, against 17 measured on oxides, nearly all by calorimetry on powders: 28% off on average (our mark is 25%), and 7 are too large in size; the changes between them are 79% off (mark 50%), and 37 of 49 go the right way. This missed our marks. The measurements disagree too: monoclinic ZrO2 has 3.45 J/m² by its heat of solution (Radha et al., 2009), and 1.93 by that of adsorbing water (Drazin and Castro, 2015).", "r²SCAN+rVV10's shifts of the outer atoms, against 18 from diffraction on TiO2, Al2O3, MgO and ZnO: 64% off on average (our mark is 40%), and 12 are too large in size; 16 of 18 have the right sign. This missed our marks.", "The crystals' ionisation energies in HSE06, one-shot or self-consistent, against 9 from photoemission on oxides and GaN: 7% off on average (our mark is 10%), and 3 are too large in size; the changes between them are 71% off (mark 50%), and 24 of 27 go the right way. This missed our marks.", "A search with twice the effort, from another seed, found a lower form, by over 0.02 J/m², in 0 of 40 bare films that keep their phase. The largest gain was 0.00 J/m², or 0% of their mean surface energy.", "The records give the forms so found, but a film with no such start may have missed as much.", "In PBEsol, Quantum ESPRESSO's energies for each area differ from VASP's by 1.1% on average, in 82 of our bare films.", "On average over the 348 of our bare HfO2 films that had both, one-shot HSE06 differs from self-consistent HSE06 by 0.3% in the energy for each area, +0.05 eV (+0.6%) in the ionisation energy and +0.13 eV (+2.5%) in the gap.", "Another code, our DFT code, with its own PAW files, puts the polar, antipolar and tetragonal crystals' r²SCAN+rVV10 energies over the monoclinic's within 2.1 meV per cation of VASP's, and within 3.5%."], "thickness_at_the_crystal's_density_nm": 2.07, "r²SCAN+rVV10_phase": "Of the 70 bonds that its middle has as cut, it has broken 0, and it has made 0 new. As vectors they lie 0.16 Å from the crystal's. The coordination there is 6.6. So it keeps its phase.", "energies": {"about": "The film's energy over that of its crystal, for the area of its two faces, so it's their mean.", "surface_energy_J_per_m2": {"r²SCAN+rVV10": 1.89, "r²SCAN": 1.633, "PBEsol": 1.568, "LDA": 1.817, "one-shot HSE06": 1.461, "HSE06": 1.456, "spread_as_percent_of_the_main_value": 23}, "the_compound's_usual_phase": "monoclinic (P2₁/c)", "the_film's_energy_over_that_phase's_crystal_meV_per_cation": {"r²SCAN+rVV10": 388.7, "r²SCAN": 335.8, "PBEsol": 322.6, "LDA": 373.8, "one-shot HSE06": 300.4, "HSE06": 299.4}}, "r²SCAN+rVV10_stress": {"principal_strains_percent": [1.3, -3.02], "energy_gained_by_freeing_the_lattice_meV_per_cation": 30.7}, "levels_eV": {"the_top's_vacuum_over_the_bottom's": {"r²SCAN+rVV10": 0.0, "r²SCAN": 0.0, "PBEsol": 0.0, "LDA": 0.0, "HSE06": 0.0}, "about_the_edges": "Against the vacuum beside each face. The film's own edges are its last filled and first empty levels, wherever in the film they lie. The crystal's edges are those of the bulk, placed by the mean potential at the middle layers' cations, so they leave out surface states and confinement.", "the_film's_own_edges": {"r²SCAN+rVV10": {"top": {"ionisation_energy": 7.73, "electron_affinity": 3.28}, "bottom": {"ionisation_energy": 7.73, "electron_affinity": 3.28}, "gap": 4.46}, "one-shot HSE06": {"top": {"ionisation_energy": 8.51, "electron_affinity": 2.82}, "bottom": {"ionisation_energy": 8.51, "electron_affinity": 2.82}, "gap": 5.69}, "HSE06": {"top": {"ionisation_energy": 8.46, "electron_affinity": 2.9}, "bottom": {"ionisation_energy": 8.46, "electron_affinity": 2.9}, "gap": 5.56}}, "the_crystal's_edges": {"r²SCAN+rVV10": {"top": {"ionisation_energy": 7.93, "electron_affinity": 3.38}, "bottom": {"ionisation_energy": 7.93, "electron_affinity": 3.38}, "gap": 4.55}, "one-shot HSE06": {"top": {"ionisation_energy": 8.67, "electron_affinity": 2.91}, "bottom": {"ionisation_energy": 8.67, "electron_affinity": 2.91}, "gap": 5.76}, "HSE06": {"top": {"ionisation_energy": 8.66, "electron_affinity": 3.01}, "bottom": {"ionisation_energy": 8.66, "electron_affinity": 3.01}, "gap": 5.66}}}, "r²SCAN+rVV10_structure": {"about": "Coordinations are Hoppe's effective ones, with their weighted bond lengths. An anion's charge is Bader's, with its hydrogens'. A face's anions are those down to 1.2 Å under its outer layer of cations.", "space_group_within_0.05_A": "P-1", "its_cut_leaves_two_like_faces": true, "the_crystal": {"coordination": 6.8, "bond_A": 2.125, "bader_charge_e": 2.65, "anions": ["4 O on 3 cations at 2.08 Å, -1.30 e", "4 O on 4 cations at 2.19 Å, -1.35 e"]}, "layers_of_cations_from_the_top": {"coordination": [4.9, 6.3, 6.5, 6.6, 6.6, 6.5, 6.3, 4.9], "bond_A": [2.048, 2.108, 2.112, 2.115, 2.115, 2.112, 2.108, 2.048], "bader_charge_e": [2.59, 2.65, 2.65, 2.65, 2.65, 2.65, 2.65, 2.59]}, "spacings_between_them_A": [2.614, 2.675, 2.619, 2.659, 2.619, 2.675, 2.614], "their_changes_from_the_crystal's_percent": [0.9, 3.3, 1.1, 2.7, 1.1, 3.3, 0.9], "each_face's_anions_and_any_foreign_ones_inside": {"top": ["2 O on 2 cations at 2.00 Å, -1.26 e", "1 O on 3 cations at 2.05 Å, -1.29 e", "1 O on 4 cations at 2.22 Å, -1.37 e"], "bottom": ["2 O on 2 cations at 2.00 Å, -1.26 e", "1 O on 3 cations at 2.05 Å, -1.29 e", "1 O on 4 cations at 2.22 Å, -1.37 e"]}, "cell_A": [[5.078, -0.104, 0.0], [-0.106, 5.102, 0.0], [0.0, 0.0, 34.6]], "fractional_positions": {"O": "0.2108 0.7154 0.7974; 0.7502 0.2047 0.7899; 0.6986 0.7093 0.7482; 0.2882 0.2531 0.7380; 0.2275 0.7604 0.7221; 0.8265 0.3012 0.7100; 0.7549 0.7996 0.6720; 0.3807 0.2467 0.6581; 0.2855 0.7386 0.6479; 0.9123 0.1893 0.6330; 0.8346 0.6880 0.5971; 0.4563 0.2442 0.5810; 0.3733 0.7539 0.5717; 0.9961 0.3104 0.5551; 0.9152 0.8112 0.5204; 0.5495 0.2548 0.5038; 0.4484 0.7448 0.4962; 0.0827 0.1883 0.4796; 0.0016 0.6890 0.4449; 0.6246 0.2457 0.4283; 0.5415 0.7554 0.4190; 0.1634 0.3117 0.4029; 0.0854 0.8105 0.3670; 0.7125 0.2610 0.3521; 0.6172 0.7529 0.3419; 0.2431 0.1999 0.3280; 0.1713 0.6984 0.2900; 0.7704 0.2391 0.2779; 0.7097 0.7464 0.2620; 0.2993 0.2903 0.2518; 0.2478 0.7950 0.2101; 0.7872 0.2842 0.2026", "Hf": "0.4558 0.9595 0.7701; 0.9845 0.4704 0.7639; 0.5129 0.5344 0.6969; 0.0678 0.0390 0.6860; 0.5899 0.9542 0.6202; 0.1517 0.4581 0.6080; 0.6758 0.5392 0.5445; 0.2401 0.0410 0.5323; 0.7577 0.9585 0.4677; 0.3221 0.4604 0.4555; 0.8462 0.5415 0.3920; 0.4081 0.0454 0.3798; 0.9301 0.9606 0.3140; 0.4850 0.4652 0.3031; 0.0134 0.5293 0.2361; 0.5422 0.0401 0.2299"}}, "run_times": ["a crystal's r²SCAN+rVV10 relaxation in VASP, with steps from PET-MAD, 3 runs (12 to 24 atoms): 415 to 482 s each on 16 vCPUs (AMD EPYC).", "a search of the faces with the learned potential PET-MAD, 2 runs (48 atoms): 121 to 182 s each on 16 vCPUs (AMD EPYC, Intel Xeon).", "a film's r²SCAN+rVV10 relaxation in VASP, with steps from PET-MAD, 2 runs (48 atoms): 664 to 1,352 s each on 16 vCPUs (AMD EPYC, Intel Xeon).", "relaxations with the learned potential PET-MAD (48 atoms): 31 s on 8 vCPUs (AMD EPYC).", "a film's single points in VASP, in r²SCAN+rVV10, r²SCAN, PBEsol and the LDA, with Bader's charges by critic2 (48 atoms): 921 s on 16 vCPUs (AMD EPYC).", "a film's one-shot HSE06 single point in VASP, after one in r²SCAN+rVV10 (48 atoms): 789 s on 16 vCPUs (AMD EPYC).", "a film's HSE06 single point in VASP, after one in r²SCAN+rVV10 (48 atoms): 3,777 s on 32 vCPUs (AMD EPYC).", "a crystal's single points in VASP, in r²SCAN+rVV10, r²SCAN, PBEsol and the LDA, with Bader's charges by critic2 (12 atoms): 188 s on 8 vCPUs (AMD EPYC).", "a crystal's one-shot HSE06 single point in VASP, after one in r²SCAN+rVV10, 2 runs (12 atoms): 135 to 137 s each on 8 vCPUs (AMD EPYC).", "a crystal's HSE06 single point in VASP, after one in r²SCAN+rVV10 (12 atoms): 495 s on 16 vCPUs (AMD EPYC).", "a crystal's single points in VASP, in r²SCAN+rVV10, r²SCAN, PBEsol and the LDA, with Bader's charges by critic2 (12 atoms): 176 s on 16 vCPUs (AMD EPYC).", "a crystal's HSE06 single point in VASP, after one in r²SCAN+rVV10 (12 atoms): 583 s on 32 vCPUs (AMD EPYC).", "a crystal's r²SCAN+rVV10 relaxation in VASP, with steps from PET-MAD, 6 runs (12 atoms): 264 to 519 s each on 8 vCPUs (AMD EPYC)."]}